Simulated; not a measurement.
{"formula": "Sc2Hf2N3", "space_group": "C2/m", "property": "relaxed structure and formation energy", "method": {"name": "r²SCAN", "program": "dft", "known_error": "On compounds other than oxides and halides in our tests, it missed measured formation enthalpies by 0.06 eV per atom and volumes by 1.6% on average. Its competing phases and elements may have used any of our builds. Put on one zero, their energies agreed within 0.13 meV per atom in nine of ten, but about one magnetic run in fifty ended in another state."}, "notes": ["A learned potential took the relaxation's first steps, and DFT finished it. No distortion of lower symmetry was looked for, except any that an order of spins or orbitals brings, so the crystal may be unstable against one.", "The values with spin–orbit coupling rest on a further run, with no atom moved. All the others leave it out.", "The hull is built from a list of measured and predicted phases of these elements, in the same method. Most of those were relaxed by a learned potential and then loosely by DFT, which in a few left the potential's cell as it was.", "In our tests the cohesive energies of 22 transition metals missed by 0.4 eV per atom on average, and a compound carries its elements' errors in proportion.", "The states at the Fermi level are averaged over about 0.1 eV.", "A label such as N1 counts that element's sites, in the structure's order.", "The formation energy is relative to hcp Sc (ferromagnetic in r²SCAN, unlike the real metal; the moments lower that metal by about 40 meV per Sc atom), hcp Hf and N₂ molecules."], "structure": {"cell": {"a": 10.665, "b": 3.219, "c": 5.502, "beta": 101.82}, "sites": [["Sc", "4i", 0.3743, 0, 0.1246], ["Hf", "4i", 0.1327, 0, 0.3621], ["N", "2a", 0, 0, 0], ["N", "4i", 0.2503, 0, 0.7507]], "relaxed_in": "r²SCAN", "before_relaxation": {"source": "a calculated one from the Alexandria database", "space_group": "C2/m", "cell": {"a": 10.682, "b": 3.237, "c": 5.528, "beta": 101.56}, "sites": [["Sc", "4i", 0.3748, 0, 0.1223], ["Hf", "4i", 0.1327, 0, 0.3614], ["N", "2a", 0, 0, 0], ["N", "4i", 0.2507, 0, 0.7481]]}}, "values": {"formation_energy_eV_per_atom": -1.775, "energy_above_hull_meV_per_atom": 90, "cohesive_energy_eV_per_atom": 6.8, "band_gap_eV": 0.0, "states_at_fermi_level_per_eV_per_atom": 0.33, "unenhanced_sommerfeld_coefficient_mJ_per_K2_per_mol_of_atoms": 0.79, "density_g_per_cm3": 8.78, "volume_Å3_per_atom": 13.21, "magnetic_order": "none", "formation_energy_with_spin_orbit_eV_per_atom": -1.775, "band_gap_with_spin_orbit_eV": 0.0, "states_at_fermi_level_with_spin_orbit_per_eV_per_atom": 0.34, "dimensions_of_bonding": 3, "is_polar": false, "nearest_neighbours_Å": {"Hf–N": 2.19, "Sc–N": 2.21}, "neighbours": {"Sc": "5 N (1 at 2.21, 2 at 2.28 and 2 at 2.29 Å), 7 Hf at 3.11 to 3.26 Å and 5 Sc (2 at 3.16, 2 at 3.22 and 1 at 3.25 Å)", "Hf": "4 N (1 at 2.19, 2 at 2.20 and 1 at 2.25 Å), 5 Hf (2 at 3.10, 2 at 3.22 and 1 at 3.47 Å) and 7 Sc at 3.11 to 3.26 Å", "N1": "2 Hf at 2.19 Å and 4 Sc at 2.29 Å", "N2": "3 Hf (2 at 2.20 and 1 at 2.25 Å) and 3 Sc (1 at 2.21 and 2 at 2.28 Å)"}, "lowest_mixture_of_other_formulas": [{"formula": "Sc5HfN6", "space_group": "C2/m", "share_of_atoms": 0.429, "formation_energy_eV_per_atom": -2.196, "structure_is_from": "Alexandria"}, {"formula": "Hf3N", "space_group": "P6_322", "share_of_atoms": 0.286, "formation_energy_eV_per_atom": -1.051, "structure_is_from": "Alexandria"}, {"formula": "Sc3HfN4", "space_group": "Cmmm", "share_of_atoms": 0.286, "formation_energy_eV_per_atom": -2.183, "structure_is_from": "Alexandria"}], "energy_above_that_mixture_meV_per_atom": 90}, "notes_on_the_results": {"notes": ["Through its 5 N, Sc shares edges with 5 Sc and 3 Hf, and corners with 2 Sc (Sc–N–Sc 180°) and 7 Hf. Through its 4 N, Hf shares edges with 3 Sc and 2 Hf, and corners with 7 Sc and 3 Hf (Hf–N–Hf 94 to 180°).", "Another structure of this formula, one from Alexandria in space group C2/m too but with its atoms arranged differently, lies 20 meV per atom below the crystal. That structure has a formation energy of −1.795 eV per atom and 13.2 Å³ per atom, and is listed with 7 atoms in its primitive cell. On its own mesh of k-points, that structure's gap is zero in r²SCAN.", "No lower state came from starting with parallel or opposed spins."]}, "run_times": {"relaxation_and_ground_state": ["The learned potential PET-MAD, first guess at the structure, which DFT may not use (7 atoms): 9 s on 4 vCPUs (Intel Xeon).", "r²SCAN single point, 8 runs (7 atoms): from 10 s (392 k-points, light settings) to 35 s (972 k-points) on 4 vCPUs (AMD EPYC), summing to 2.6 min.", "r²SCAN single point, 4 runs (14 atoms, spin-polarised, light settings): from 12 s (196 k-points) to 23 s (240 k-points) on 16 vCPUs (AMD EPYC), summing to 69 s.", "r²SCAN relaxation (7 atoms, 432 k-points, 7 steps): 13 s on 16 vCPUs (AMD EPYC).", "r²SCAN single point with band energies (7 atoms, 432 k-points, bands at 614 k-points): 13 s on 16 vCPUs (AMD EPYC).", "r²SCAN single point with density of states (7 atoms, 225 k-points, 1,800-point k-mesh for the density of states): 9 s on 16 vCPUs (AMD EPYC).", "r²SCAN+SOC single point with density of states (7 atoms, 225 k-points, 1,800-point k-mesh for the density of states): 28 s on 16 vCPUs (AMD EPYC).", "Together these used 46 vCPU-minutes."]}}